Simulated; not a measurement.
{"property": "core-level binding energies and their shifts (XPS)", "surface": "bare Si(100), with buckled dimers (p(2×2))", "species": "MeSH (methanethiol), after a reaction on the surface. It is split into CH3S (bonded to the surface's Si) and H (bonded to the surface's Si). Within the adsorbate 1 S–H bond opened.", "structure_from": "r²SCAN+rVV10 in our DFT code relaxed it, after a search with a learned potential. That search was for the whole adsorbate and met this product on the way, so other products may lie lower, and the barrier to it wasn't calculated. In that functional it lies at -2.79 eV from the clean slab and the free adsorbate.", "series": ["Core levels of the products of the adsorption of H2S and the thiols, RSH, on bare Si(100), with buckled dimers (p(2×2)), changing the group R", "Core levels of the products of the adsorption of MeSH on Si(100), changing how the surface is ended"], "slab": "The slab was cut from the bulk crystal, with 7 atomic layers and an H-capped back. The lowest 2 layers and their H are held. Here its cell has 56 Si, 20 H, C and S in all, on 1.18 nm², which makes 0.85 of the added species per nm². The p(2×2) buckling stands in for the real face's closely related c(4×2).", "definition": "A binding energy is the energy that takes one electron out of that atom's core shell, with the other electrons relaxed and the nuclei held, as in the main line of an X-ray photoelectron spectrum (XPS). It counts from the clean face's vacuum level, with the substrate's own lines held where they are on the clean face, as spectra are aligned in practice. A measured spectrum counts from the sample's Fermi level, and so lies several eV lower, so it's the distances between the lines here, the substrate's included, that compare with one. A shift is this line less the other, so that a positive one is a higher binding energy. Its initial-state part is the change in the depth of the shell's Kohn–Sham level without a hole, and its final-state part is the rest, which is negative where the hole is better screened. Satellites, multiplets and vibrations are left out.", "method": "Plane-wave PAW DFT in VASP 6.6.1, in r²SCAN, HSE06 and PBEsol, all on that one structure, with a cutoff of 450 eV, real-space projectors, Gaussian smearing of 0.05 eV, a shifted 2×2 mesh, and the Coulomb kernel cut off across the vacuum. The PAW files are Si_GW, H, C and S_GW. Each energy is the difference of two self-consistent total energies, with and without the hole (ΔSCF). The hole is spherical and has no spin, and the rest of the core is frozen. The runs have no spin. The electron leaves the slab. Our own classical correction turns the thin slab, with a hole in every cell, into a thick solid with one hole. It treats the hole as a charge in a layered dielectric (after Komsa and Pasquarello, Phys. Rev. Lett. 110, 095505, 2013), whose permittivity is the slab's own answer to a field in r²SCAN. With a hole the bands' fillings are held, with few or no empty bands, so VASP's warnings of too few bands and of their order are expected. The energy is minimised until a step gains under 3 meV, or for at most 16 steps (twice, if those still gain over 30), in PBEsol from the ground state's orbitals, and then in each other functional from the last one's. That aims at the state which grows out of the ground state, though where the hole pulls an empty level down, electrons can drift into it. HSE06 took one point of that mesh, plus r²SCAN's change from there to the whole mesh. Charges are Bader's, from critic2, and count the hole's own. They're only a rough guide to a shift, since a hole makes its atom's basin swell, and the border between two atoms of one element moves easily. So a species' gain of Bader electrons overstates what the hole draws from the slab, most of all where its atom is bonded to the surface. A bond here is a distance within about 0.4 Å of the sum of two covalent radii.", "scale": "The calculation gives only differences, so each functional is made to match one measured line of each element, which no shift depends on: S 2p3/2 at 170.2 eV in H2S gas (as given by Jolly, 1980); C 1s at 290.84 eV in CH4 gas (as given by Wang and Chong, 2025); Si 2p3/2 at 107.1 eV in SiH4 gas (our estimate from the 107.3 eV that Ozaki et al., 2016 give for Si 2p, which we take for the doublet's centre).", "known_errors": "Our lab check was on bare and ended faces of Si, Ge, diamond and SiC, small organic molecules on Si and Ge, and bare III–V faces. r²SCAN missed 31 measured shifts between two lines of one element in one sample by 0.12 eV on average, or 25% of their mean size (HSE06 by 0.12 eV and PBEsol by 0.14 eV), and by 0.6 at most, and had the right sign in 24 of the 25 of 0.2 eV or more. It missed 6 distances between lines of unlike elements by 0.17 eV on average, or 0.06% (HSE06 by 0.16 eV and PBEsol by 0.24 eV), and by 0.3 at most. In a change of those from one species or surface to another it missed by 0.23 eV, or 25% of the changes' mean size. That met our own marks. It had no case like this one, with such a species on this sort of substrate, so these values' errors may be larger. On the molecules by which we chose the PAW files, r²SCAN's shifts differed on average from those of all-electron PySCF, whose whole core relaxes, by 0.29 eV for S (6%; 6 molecules; 0.05 eV in the final-state part alone), 0.05 eV for C (1%; 10 molecules; 0.03 eV in the final-state part alone) and 0.18 eV for Si (7%; 6 molecules; 0.11 eV in the final-state part alone). In tests on a few insulators and semiconductors, a line moved by 0.03 eV on average and 0.16 at most with the holes twice as far apart, at the same coverage (21 holes, in PBEsol); by 0.03 eV on average and 0.10 at most with a thicker slab (9 holes, in PBEsol); by 0.01 eV on average and 0.08 at most with a finer k-mesh (15 holes, in PBEsol); by 0.03 eV on average and 0.13 at most with a cutoff of 600 eV and exact projectors (9 holes, in r²SCAN). No shift of a surface species from a free molecule was checked against measurements, and such a one also has the error of the face's vacuum level. The lines are for this coverage, and include the field of the species in the other cells. In three PBEsol tests outside metals, a quarter of the coverage moved a line by 0.14 to 0.37 eV, or 14 to 27% of the species' change to the vacuum level. A line also depends on its structure: bonds 0.02 Å shorter moved one molecule's Hf 4f by 0.22 eV.", "substrate": {"about": "Its own lines are of a hole on one atom near the clean slab's middle, which is only 4 Å under its outermost atoms, moved by their initial-state shifts to the mean of that element's atoms there.", "binding_energy_eV": {"Si 2p3/2": {"r²SCAN": 104.24, "HSE06": 104.29, "PBEsol": 104.34}}, "standard_deviation_of_those_atoms'_levels_in_r²SCAN_eV": {"Si": 0.17}, "electronic_permittivity_in_the_slab's_middle_in_r²SCAN": 12.6, "change_of_the_vacuum_level_from_the_clean_face's_in_r²SCAN_eV": -0.07}, "lines": [{"line": "S 2p3/2", "atom": "S1", "which_is": "S in CH3S, bonded to C, and to Si of the surface", "atoms_like_it_with_itself": 1, "bond_lengths_ang": {"C": [1.82], "surface Si": [2.13]}, "height_over_the_clean_face's_outermost_heavy_atom_ang": 1.8, "binding_energy_eV": {"r²SCAN": 167.28, "HSE06": 167.27, "PBEsol": 167.27}, "shifts": [{"from": "free MeSH's S bonded to H and C", "eV": {"r²SCAN": -2.18, "HSE06": -2.2, "PBEsol": -2.24}, "initial-state_part_in_r²SCAN_eV": 0.55, "final-state_part_in_r²SCAN_eV": -2.73}], "in_r²SCAN": {"bader_charge_without_and_with_the_hole_e": [-0.67, -0.38], "species'_gain_of_bader_electrons_with_the_hole": 0.34, "correction_for_the_hole's_images_already_included_eV": 2.59}}, {"line": "C 1s", "atom": "C2", "which_is": "C in CH3S, bonded to 3 H and S", "atoms_like_it_with_itself": 1, "bond_lengths_ang": {"H": [1.09, 1.09, 1.09], "S": [1.82]}, "height_over_the_clean_face's_outermost_heavy_atom_ang": 1.5, "binding_energy_eV": {"r²SCAN": 290.1, "HSE06": 290.1, "PBEsol": 289.98}, "shifts": [{"from": "free MeSH's C bonded to 3 H and S", "eV": {"r²SCAN": -1.5, "HSE06": -1.5, "PBEsol": -1.62}, "initial-state_part_in_r²SCAN_eV": 0.64, "final-state_part_in_r²SCAN_eV": -2.14}], "in_r²SCAN": {"bader_charge_without_and_with_the_hole_e": [-0.1, -1.12], "species'_gain_of_bader_electrons_with_the_hole": 0.25, "correction_for_the_hole's_images_already_included_eV": 2.66}}, {"line": "Si 2p3/2", "atom": "Si3", "which_is": "surface Si bonded to 3 Si, and to S of the species", "atoms_like_it_with_itself": 1, "bond_lengths_ang": {"Si": [2.37, 2.37, 2.4], "species S": [2.13]}, "height_over_the_clean_face's_outermost_heavy_atom_ang": -0.2, "binding_energy_eV": {"r²SCAN": 104.87, "HSE06": 104.94, "PBEsol": 104.91}, "shifts": [{"from": "the substrate's own line", "eV": {"r²SCAN": 0.63, "HSE06": 0.65, "PBEsol": 0.57}, "initial-state_part_in_r²SCAN_eV": 0.45, "final-state_part_in_r²SCAN_eV": 0.18}], "in_r²SCAN": {"bader_charge_without_and_with_the_hole_e": [0.75, -0.73], "correction_for_the_hole's_images_already_included_eV": 2.37}}, {"line": "Si 2p3/2", "atom": "Si4", "which_is": "surface Si bonded to H and 3 Si", "atoms_like_it_with_itself": 1, "bond_lengths_ang": {"H": [1.49], "Si": [2.36, 2.36, 2.4]}, "height_over_the_clean_face's_outermost_heavy_atom_ang": -0.3, "binding_energy_eV": {"r²SCAN": 104.34, "HSE06": 104.39, "PBEsol": 104.42}, "shifts": [{"from": "the substrate's own line", "eV": {"r²SCAN": 0.1, "HSE06": 0.09, "PBEsol": 0.08}, "initial-state_part_in_r²SCAN_eV": -0.17, "final-state_part_in_r²SCAN_eV": 0.27}], "in_r²SCAN": {"bader_charge_without_and_with_the_hole_e": [0.68, -0.71], "correction_for_the_hole's_images_already_included_eV": 2.33}}], "agreement_of_the_functionals": {"shifts_whose_sign_they_agree_on": 3, "shifts_whose_sign_they_disagree_on": 0, "other_shifts_within_0.1_eV_of_zero_in_one_or_more": 1, "their_mean_span": "0.07 eV, or 7% of the shifts' mean size"}, "clean_face's_top_atoms'_binding_energies_in_r²SCAN_eV": ["Si bonded to 3 Si, 0.0 Å deep: 103.74", "Si bonded to 4 Si, 1.5 Å deep: 104.27", "Si bonded to 3 Si, 0.7 Å deep: 104.46"], "structure": {"about": "In Å, with z along the outward normal. The atoms with lines are numbered, and the rest of the species and the slab's nearest atoms follow.", "cell_ang": [[10.872, 0.0, 0.0], [0.0, 10.872, 0.0], [0.0, 0.0, 22.0]], "atoms": ["S1 0.00 0.00 0.00", "C2 -1.31 1.24 -0.25", "Si3 0.49 -0.46 -2.02", "Si4 2.18 -2.16 -2.06", "H -0.92 2.10 -0.80", "H -2.16 0.81 -0.79", "H -1.64 1.56 0.74", "H 2.53 -2.50 -0.65", "Si 1.16 -3.92 -3.24", "Si 3.95 -1.13 -3.24", "Si -1.34 -1.30 -3.28", "Si 1.32 1.37 -3.28", "Si -4.31 -9.40 -3.24", "Si -1.44 -6.54 -3.24", "Si -3.50 -7.35 -2.51", "Si -0.05 -2.62 -4.78", "Si 2.65 0.08 -4.78"]}, "run_times": ["the ground state of a slab in VASP, in PBEsol and then r²SCAN, with its answer to a field (78 atoms): 501 s on 16 vCPUs (AMD EPYC).", "the ground state of a slab in VASP, in PBEsol and then r²SCAN and then HSE06 (78 atoms): 541 s on 16 vCPUs (AMD EPYC).", "a core hole of a slab in VASP, in PBEsol and then r²SCAN, 4 runs (78 atoms): 168 to 210 s each on 16 vCPUs (AMD EPYC, Intel Xeon).", "a core hole of a slab in VASP, in PBEsol and then r²SCAN and then HSE06, 4 runs (78 atoms): 191 to 326 s each on 16 vCPUs (AMD EPYC, Intel Xeon)."]}